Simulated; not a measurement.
{"formula": "PtBi2", "space_group": "Pa-3", "property": "optical response and colour of a metal", "method": {"name": "r²SCAN+rVV10", "program": "dft", "known_error": "In our tests on 21 metals, its reflectance near 633 nm missed the measured one by 4 percentage points in the median, but by 19 to 28 in copper, TiN and AuAl₂, and in an earlier test by 38 in VN."}, "notes": ["The spectrum is that of independent particles, without local fields or spin–orbit coupling. The free electrons' damping isn't calculated, but taken as 0.1 eV. The transitions between bands are smeared by 0.1 eV, and their lifetimes, which would smooth peaks and dips, are left out.", "A reflectance is a flat surface's at normal incidence, and the colour is that of its mirror reflection in daylight. They and ε are means over polarisations. The film is free-standing and has that mean ε, and the sunlight is AM1.5G. The sphere is far smaller than the wavelength, and a value for a range is a mean over photon energy.", "The lowest plasmon is taken as the first energy at which ε₁ rises through zero with an ε₂ under 2, or under 5 if that zero is sharp. The strongest peak of energy loss can lie far higher. Over 8 eV ε₁ often grazes zero, so the plasmon can be many eV wide, and another zero could have counted. Its energy hasn't been tested against measurement.", "The remaining notes are on the crystal's structure and ground state.", "A real form can lie above another if it is made at high pressure or temperature. DFT can also misrank two forms, as r²SCAN puts rutile above anatase, and hcp Co above bcc."], "values": {"unscreened_plasma_energy_of_free_electrons_eV": 3.34, "lowest_plasmon_eV": 14.52, "interband_onset_eV": null, "reflectance_percent": {"450 nm": 67, "550 nm": 65, "633 nm": 63, "650 nm": 63}, "permittivity_at_633_nm": {"ε1": -1.3, "ε2": 36}, "interband_ε2": {"0.5 eV": 63, "0.75 eV": 40, "1 eV": 41, "1.25 eV": 48, "1.5 eV": 43, "2 eV": 36, "3 eV": 14, "5 eV": 6.6}, "plasmonic_quality_−ε1/ε2_at_633_nm": 0.04, "colour_CIELAB": {"L*": 84, "a*": 0, "b*": -2, "C*": 2}, "sunlight_absorbed_by_an_opaque_piece_percent": 36, "daylight_through_a_10_nm_film_percent": 13, "absorption_of_a_small_sphere_in_water_um2_per_um3": {"400 to 700 nm": 10, "700 to 1350 nm": 3.0}, "mean_interband_ε2_from_800_to_2500_nm": 45}, "structure": {"cell": {"a": 6.734}, "sites": [["Pt", "4a", 0, 0, 0], ["Bi", "8c", 0.3709, 0.3709, 0.3709]], "relaxed_in": "r²SCAN+rVV10", "starting_structure": "a measured one from the Crystallography Open Database"}, "ground_state": {"method": "r²SCAN+rVV10", "program": "dft", "energy_above_hull_meV_per_atom": 7, "magnetic_order": "none"}, "notes_on_the_results": {"notes": ["The mean ε₁ first rises through zero at 0.63 eV, but with an ε₂ of 53 that is too damped to count as a plasmon. The lowest zero that is sharp, or has little loss, is the plasmon at 14.52 eV.", "The mean ε₂ of the transitions between bands is already over 1 at 0.3 eV, the lowest energy that is looked at, so no onset is given. A clear window, in which it stays under 1 just above the plasmon, is looked for only where the plasmon lies under 5 eV.", "The absorption of a small sphere of it in water has no strong, clear peak between 0.5 and 5 eV, but rises to 81 μm² per μm³ by 5 eV. The sphere's plasmon needs ε₁ near −3.5 and a small ε₂.", "The remaining notes are on the crystal's structure and ground state.", "The crystal lies 7 meV per atom above another structure of this formula, one from the Materials Project in space group Pbca.", "Spin–orbit coupling takes the ground state's density of states at the Fermi level from 0.27 to 0.20 per eV per atom."]}, "run_times": {"this_property": ["r²SCAN+rVV10 single point with independent-particle optics (12 atoms, 250 k-points, 105 empty bands): 31 min on 4 vCPUs (AMD EPYC)."]}}